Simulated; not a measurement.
{"formula": "BaAl2Si2O8", "space_group": "C2/c", "property": "surface energy and band edges", "of": {"face": "(0 0 1)", "termination": "O, with Ba at 0.47 Å beneath it as cut"}, "method": {"name": "r²SCAN on a slab", "program": "dft"}, "notes": ["The cut isn't flat, but goes round some atoms.", "The cut breaks 9.2 Ba–O (2.65 to 3.18 Å) and 4.6 Al–O (1.73 to 1.74 Å) bonds per nm², for the two new faces together.", "The slab is bare and stoichiometric. A learned potential (PET-OMat) chose its cut and starting positions, from which r²SCAN relaxed it.", "The remaining notes are on the crystal's structure and ground state.", "The gap in r²SCAN is typically 20 to 30% too narrow, by our tests."], "caution": "Some of these results are doubtful; see the notes after them.", "values": {"surface_energy_J_per_m2": null, "ionisation_energy_eV": null, "electron_affinity_eV": null}, "structure": {"cell": {"a": 13.31, "b": 13.079, "c": 8.657, "beta": 100.89}, "sites": [["Ba", "8f", 0.1856, 0.25, 0.2173], ["Al", "8f", 0.0768, 0.1273, 0.534], ["Al", "8f", 0.1332, 0.4331, 0.8907], ["Si", "8f", 0.0763, 0.3648, 0.5251], ["Si", "8f", 0.1416, 0.0688, 0.9019], ["O", "8f", 0.0467, 0.3712, 0.9891], ["O", "8f", 0.0557, 0.1192, 0.9897], ["O", "8f", 0.1069, 0.25, 0.4762], ["O", "8f", 0.1175, 0.4356, 0.3967], ["O", "8f", 0.1309, 0.054, 0.402], ["O", "8f", 0.1353, 0.3863, 0.7033], ["O", "8f", 0.1395, 0.1137, 0.7275], ["O", "8f", 0.2496, 0.1123, 0.0028]], "relaxed_in": "r²SCAN", "starting_structure": "a calculated one from the Materials Project", "slab": {"atoms": 104, "thickness_A": 17.0, "surface_cell": {"a": 9.33, "b": 9.33, "gamma": 91.0}}}, "ground_state": {"method": "r²SCAN", "program": "dft", "energy_above_hull_meV_per_atom": 0, "magnetic_order": "none"}, "notes_on_the_results": {"notes": ["More than 3.5 Å below the face, neighbouring atoms move 0.9 Å against each other as the slab relaxes, so it may no longer be a piece of this crystal. So its figures are unreliable, and none is given as a value."], "on_the_method": {"known_error": "None applies, since it gives no value."}}, "run_times": {"this_property": ["The learned potential PET-OMat, first guess at the structure, which DFT may not use (52 atoms): 22 s on 4 vCPUs (AMD EPYC).", "The learned potential PET-OMat, screening and relaxations of candidate slabs, 5 runs: from 3.5 min (at most 128 atoms, 1 face) to 15 min (at most 128 atoms, 8 faces) on 16 vCPUs, summing to 37 min.", "r²SCAN relaxation in a fixed cell, 7 runs (4 k-points, cell with vacuum): from 36 s (104 atoms, 6 steps) to 1.7 min (156 atoms, 10 steps) on 16 vCPUs, summing to 8.3 min.", "r²SCAN single point, 11 runs: from 12 s (52 atoms, 3×3×3 k-mesh) to 2.4 min (156 atoms, 9 k-points, cell with vacuum) on 16 vCPUs, summing to 8.6 min.", "r²SCAN single point with band energies, 4 runs: from 9 s (52 atoms, 12 k-points, bands at 1 k-point) to 3.6 min (156 atoms, 9 k-points, bands at 10 k-points, cell with vacuum) on 16 vCPUs (AMD EPYC), summing to 9.2 min.", "r²SCAN single point with band energies (52 atoms, 8 k-points, bands at 1 k-point): 14 s on 4 vCPUs (AMD EPYC).", "HSE06 single point with band energies (52 atoms, 8 k-points, bands at 2 k-points): 28 s on 32 vCPUs (AMD EPYC).", "HSE06 single point (104 atoms, 4 k-points, cell with vacuum): 2.3 min on 16 vCPUs (AMD EPYC).", "Together these used 18 vCPU-hours.", "These runs were for 4 cuts of its faces together."]}}